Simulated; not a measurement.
{"formula": "MoSeS", "space_group": "P6_3mc", "property": "point defect", "of": {"defect": "S vacancy"}, "method": {"name": "DD-RSH-CAM supercell at one k-point, with the atoms held where r²SCAN+rVV10 left them after a search in PBEsol, and corrected for its size", "program": "VASP 6.6.1, with our DFT code for the band gap and the permittivities, and pydefect 0.10.1 for the correction", "known_error": "Seven anion vacancies' levels were 0.2 eV from measured ones on average."}, "notes": ["Charges from +2 to −2 were calculated, in a supercell of 54 atoms whose images lie 9.7 Å apart. There, at one mean-value k-point, away from Γ, VASP relaxed nine defect structures with PBEsol, and then, with r²SCAN+rVV10, the best at each charge that the defect held. A relaxation stops, often at its first step in the second functional, once it is predicted to gain under 4 meV more in the first or 8 meV in the second, and that gain is counted. One that runs out of steps may have up to 50 meV left. The size correction (after Kumagai and Oba) uses a static permittivity of 6.4 to 15.8 by axis.", "VASP then ran DD-RSH-CAM on three of the defect's structures and on the perfect cell, with the atoms held. Those are the states that were stable in r²SCAN or might become so, and the hybrid hasn't tested any other charge. The valence-band top is the perfect cell's highest level, moved by r²SCAN's step from its k-point to the true top, and the gap of 1.3 eV is DD-RSH-CAM's by our DFT code. DD-RSH-CAM's share of exact exchange falls from 100% at short range to 8% at long range, which is the inverse of the crystal's electronic permittivity, and is half way between at 0.4 Å. Where a band edge is made of d levels whose shell isn't full, DD-RSH-CAM's gap can be far too wide: by 1 to 3 eV in the monoxides from MnO to NiO (Liu et al., 2020, J. Phys.: Condens. Matter 32, 015502). In our tests it is 0.7 eV too wide in TiO₂, whose shell is empty, and in LiCoO₂, whose cobalt has no moment, it is 6.5 eV where HSE06 gives 4.2."], "caution": "The crystal's structure or ground state is in some doubt; see the notes after the results.", "values": {"host_band_gap_eV": 1.34, "stable_charges": [0, -1], "transition_levels": [{"charges": "0/-1", "above_valence_band_eV": 0.91, "below_conduction_band_eV": 0.43}]}, "structure": {"cell": {"a": 3.238, "c": 12.733}, "sites": [["Mo", "2b", "1/3", "2/3", 0], ["Se", "2b", "1/3", "2/3", 0.367], ["S", "2b", "1/3", "2/3", 0.6195]], "relaxed_in": "r²SCAN+rVV10", "starting_structure": "a calculated one from the Open Quantum Materials Database"}, "ground_state": {"method": "r²SCAN+rVV10", "program": "our DFT code", "energy_above_hull_meV_per_atom": 6, "magnetic_order": "none"}, "notes_on_the_results": {"notes": ["As the Fermi level rises through the gap, the defect's charge goes from 0 to −1. (0/−1) lies 0.91 eV above the valence-band top and 0.43 eV below the conduction-band bottom. No positive state was found to be stable in the gap.", "Counting from the valence-band top, the study from r²SCAN+rVV10's energies, in HSE06's gap of 1.4 eV, has (0/−1) at 1.00 eV. That puts (0/−1) 0.37 eV below HSE06's conduction-band bottom.", "At a charge of 0, its 3 nearest Mo (at first 2.41 Å away) move by under 0.05 Å on average. At a charge of −1, with one unpaired electron and 83% of the atoms' spin on three Mo, its 3 nearest Mo (at first 2.41 Å away) move by under 0.05 Å on average.", "The remaining notes are on the crystal's structure and ground state.", "At its size, the gap in r²SCAN+rVV10 is typically 20 to 40% too narrow, by our tests, and can be under half the real one."]}, "run_times": {"this_property": ["Our DFT code, r²SCAN DFPT permittivity and Born charges with their ground state (6 atoms, 243 k-points, further k-points of its own for the field's response): 13 s on 4 vCPUs (AMD EPYC).", "Our DFT code, RPA@r²SCAN dielectric matrix at one q-point with its ground state (6 atoms, 9 k-points, 1,038 empty bands, 150 eV screening cutoff): 28 s on 16 vCPUs (AMD EPYC).", "Our DFT code, DD-RSH-CAM single point, 2 runs (6 atoms, 243 k-points): 35 s each on 16 vCPUs (AMD EPYC).", "Our DFT code, DD-RSH-CAM's screened stand-in single point with band energies (6 atoms, 243 k-points, bands at 1 k-point): 48 s on 16 vCPUs (AMD EPYC).", "Our DFT code, r²SCAN single point, 2 runs (6 atoms): 5 s (98 k-points) and 7 s (432 k-points) on 4 vCPUs (AMD EPYC).", "Our DFT code, r²SCAN single point with band energies, 4 runs (6 atoms): from 6 s (243 k-points, bands at 4 k-points) to 13 s (300 k-points, bands at 124 k-points) on 4 vCPUs (AMD EPYC), summing to 35 s.", "Our DFT code, HSE06 single point with band energies (6 atoms, 243 k-points, bands at 1 k-point): 30 s on 16 vCPUs (AMD EPYC).", "Our DFT code, HSE06 single point (6 atoms, 243 k-points): 23 s on 16 vCPUs (AMD EPYC).", "Our DFT code, r²SCAN DFPT Γ-point phonons, permittivity and Born charges with their ground state (6 atoms, 243 k-points, further k-points of its own for the field's response): 23 s on 16 vCPUs (AMD EPYC).", "pydefect, finite-size charge corrections, 11 runs: 2 to 3 s each on 4 vCPUs, summing to 23 s.", "Its runs, timed or not, include those on the perfect crystal, and the semilocal search for the defect's structures."]}}